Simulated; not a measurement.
{"formula": "PdPt2Bi2", "space_group": "R-3m", "property": "relaxed structure and formation energy", "method": {"name": "r²SCAN", "program": "dft", "known_error": "On compounds other than oxides and halides in our tests, it missed measured formation enthalpies by 0.06 eV per atom and volumes by 1.6% on average. Its competing phases and elements may have used one too. Put on one zero, their energies agreed within 0.13 meV per atom in nine of ten, but about one magnetic run in fifty ended in another state."}, "notes": ["A learned potential took the relaxation's first steps, and DFT finished it. No distortion of lower symmetry was looked for, except any that an order of spins or orbitals brings, so the crystal may be unstable against one.", "The values with spin–orbit coupling rest on a further run, with no atom moved. All the others leave it out. In our tests on four compounds of Pb, formation energies lay 0.12 eV per atom below measured enthalpies on average without the coupling, and 0.03 below with it.", "The hull is built from a list of measured and predicted phases of these elements, in the same method. Most of those were relaxed by a learned potential and then loosely by DFT, which in a few left the potential's cell as it was.", "In our tests the cohesive energies of 22 transition metals missed by 0.4 eV per atom on average, and a compound carries its elements' errors in proportion.", "Without spin–orbit coupling, which lowers free atoms of Tl, Pb, Bi and Po, the cohesive energy is too high.", "The states at the Fermi level are averaged over about 0.1 eV.", "Our list of phases has no other structure of this formula, so none was compared."], "structure": {"cell": {"a": 4.199, "c": 21}, "sites": [["Pd", "3a", 0, 0, 0], ["Pt", "6c", 0, 0, 0.1352], ["Bi", "6c", 0, 0, 0.4081]], "relaxed_in": "r²SCAN", "before_relaxation": {"source": "a calculated one from the Alexandria database", "space_group": "R-3m", "cell": {"a": 4.259, "c": 20.908}, "sites": [["Pd", "3a", 0, 0, 0], ["Pt", "6c", 0, 0, 0.1365], ["Bi", "6c", 0, 0, 0.4087]]}}, "values": {"formation_energy_eV_per_atom": -0.235, "energy_above_hull_meV_per_atom": 14, "cohesive_energy_eV_per_atom": 4.24, "band_gap_eV": 0.0, "states_at_fermi_level_per_eV_per_atom": 0.38, "unenhanced_sommerfeld_coefficient_mJ_per_K2_per_mol_of_atoms": 0.9, "density_g_per_cm3": 14.21, "volume_Å3_per_atom": 21.37, "magnetic_order": "none", "formation_energy_with_spin_orbit_eV_per_atom": -0.141, "band_gap_with_spin_orbit_eV": 0.0, "states_at_fermi_level_with_spin_orbit_per_eV_per_atom": 0.43, "dimensions_of_bonding": 3, "is_polar": false, "nearest_neighbours_Å": {"Pt–Bi": 2.74, "Pd–Pt": 2.84}, "neighbours": {"Pd": "2 Pt at 2.84 Å and 6 Bi at 2.89 Å", "Pt": "3 Bi at 2.74 Å, 3 Pt at 2.76 Å and 1 Pd at 2.84 Å", "Bi": "3 Pt at 2.74 Å and 3 Pd at 2.89 Å"}, "shortest_distances_of_other_pairs_Å": {"Bi–Bi": 3.86}, "lowest_mixture_of_other_formulas": [{"formula": "PtBi", "space_group": "P6_3/mmc", "share_of_atoms": 0.64, "formation_energy_eV_per_atom": -0.277, "structure_is_from": "the Materials Project"}, {"formula": "Pd5Bi2", "space_group": "C2/m", "share_of_atoms": 0.28, "formation_energy_eV_per_atom": -0.256, "structure_is_from": "the Materials Project"}, {"formula": "Pt", "share_of_atoms": 0.08}], "energy_above_that_mixture_meV_per_atom": 14}, "notes_on_the_results": {"notes": ["The formation energy is relative to fcc Pd (ferromagnetic in r²SCAN, unlike the real metal; the moments lower it by about 10 meV per atom), fcc Pt and rhombohedral Bi.", "The relaxed crystal is itself among the listed phases, one from Alexandria.", "No lower state came from starting with parallel spins."]}, "run_times": {"relaxation_and_ground_state": ["The learned potential PET-MAD, first guess at the structure, which DFT may not use (5 atoms): 10 s on 4 vCPUs (AMD EPYC).", "r²SCAN single point, 5 runs (5 atoms): from 6 s (338 k-points, light settings) to 16 s (864 k-points) on 4 vCPUs (AMD EPYC), summing to 54 s.", "r²SCAN relaxation (5 atoms, 392 k-points, 5 steps): 13 s on 4 vCPUs (AMD EPYC).", "r²SCAN single point with band energies (5 atoms, 500 k-points, bands at 213 k-points): 20 s on 4 vCPUs (AMD EPYC).", "r²SCAN single point with density of states (5 atoms, 196 k-points, 1,568-point k-mesh for the density of states): 16 s on 4 vCPUs (AMD EPYC).", "r²SCAN+SOC single point with density of states (5 atoms, 196 k-points, 1,568-point k-mesh for the density of states): 15 s on 16 vCPUs (AMD EPYC).", "Together these used 12 vCPU-minutes."]}}